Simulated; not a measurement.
{"formula": "Ca3Ga2Si3", "space_group": "Cmcm", "property": "relaxed structure and formation energy", "method": {"name": "r²SCAN", "program": "dft", "known_error": "On alloys and other crystals with few anions or none in our tests, it missed measured formation enthalpies by 0.05 eV per atom and volumes by 1.5% on average. Its competing phases and elements may have used any of our builds. Put on one zero, their energies agreed within 0.13 meV per atom in nine of ten, but about one magnetic run in fifty ended in another state."}, "notes": ["A learned potential took the relaxation's first steps, and DFT finished it. No distortion of lower symmetry was looked for, except any that an order of spins or orbitals brings, so the crystal may be unstable against one.", "The hull is built from a list of measured and predicted phases of these elements, in the same method. Most of those were relaxed by a learned potential and then loosely by DFT, which in a few left the potential's cell as it was.", "The states at the Fermi level are averaged over about 0.1 eV.", "A label such as Ca1 counts that element's sites, in the structure's order.", "The formation energy is relative to fcc Ca, α-Ga and diamond Si.", "Our list of phases has no other structure of this formula, so none was compared."], "values": {"formation_energy_eV_per_atom": -0.472, "energy_above_hull_meV_per_atom": 81, "cohesive_energy_eV_per_atom": 3.71, "band_gap_eV": 0.0, "states_at_fermi_level_per_eV_per_atom": 0.42, "unenhanced_sommerfeld_coefficient_mJ_per_K2_per_mol_of_atoms": 0.98, "density_g_per_cm3": 3.23, "volume_Å3_per_atom": 22.08, "magnetic_order": "none", "dimensions_of_bonding": 3, "is_polar": false, "nearest_neighbours_Å": {"Si–Si": 2.31, "Ga–Si": 2.43, "Ca–Ga": 3.02, "Ca–Si": 3.06}, "neighbours": {"Ca1": "4 Ga at 3.02 Å, 5 Si (2 at 3.09, 1 at 3.12 and 2 at 3.24 Å) and 4 Ca at 3.80 Å", "Ca2": "7 Si at 3.06 to 3.47 Å, 4 Ga (3 at 3.20 and 1 at 3.35 Å) and 2 Ca at 3.80 Å", "Ga": "3 Si (2 at 2.43 and 1 at 2.48 Å) and 6 Ca (2 at 3.02, 3 at 3.20 and 1 at 3.35 Å)", "Si1": "2 Ga at 2.48 Å (104° apart) and 7 Ca (1 at 3.12, 4 at 3.20 and 2 at 3.24 Å)", "Si2": "1 Si at 2.31 Å, 2 Ga at 2.43 Å and 6 Ca at 3.06 to 3.47 Å"}, "shortest_distances_of_other_pairs_Å": {"Ga–Ga": 3.91}, "lowest_mixture_of_other_formulas": [{"formula": "CaGaSi", "space_group": "P6_3/mmc", "share_of_atoms": 0.75, "formation_energy_eV_per_atom": -0.535, "structure_is_by_analogy": true}, {"formula": "CaSi", "space_group": "Cmcm", "share_of_atoms": 0.25, "formation_energy_eV_per_atom": -0.609, "structure_is_from": "the Materials Project"}], "energy_above_that_mixture_meV_per_atom": 81}, "structure": {"cell": {"a": 4.188, "b": 11.184, "c": 15.083}, "sites": [["Ca", "4c", 0, 0.045, 0.25], ["Ca", "8f", 0, 0.345, 0.1008], ["Ga", "8f", 0, 0.37, 0.6205], ["Si", "4c", 0, 0.766, 0.25], ["Si", "8f", 0, 0.0813, 0.0471]], "relaxed_in": "r²SCAN", "before_relaxation": {"source": "a calculated one from the Alexandria database", "space_group": "Cmcm", "cell": {"a": 4.231, "b": 11.234, "c": 15.049}, "sites": [["Ca", "4c", 0, 0.046, 0.25], ["Ca", "8f", 0, 0.346, 0.1021], ["Ga", "8f", 0, 0.37, 0.6206], ["Si", "4c", 0, 0.7693, 0.25], ["Si", "8f", 0, 0.0842, 0.0449]]}}, "notes_on_the_results": {"notes": ["No moments survive from a start with parallel spins."]}, "run_times": {"relaxation_and_ground_state": ["The learned potential PET-MAD, first guess at the structure, which DFT may not use (16 atoms): 12 s on 4 vCPUs (Intel Xeon).", "r²SCAN single point, 2 runs (16 atoms): 18 s (120 k-points, light settings) and 25 s (24 k-points, spin-polarised) on 4 vCPUs (Intel Xeon).", "r²SCAN single point, 2 runs (16 atoms): 9 s (288 k-points) and 22 s (120 k-points, spin-polarised, light settings) on 16 vCPUs (Intel Xeon).", "r²SCAN relaxation (16 atoms, 120 k-points, 7 steps): 24 s on 16 vCPUs (Intel Xeon).", "r²SCAN single point with band energies (16 atoms, 180 k-points, bands at 150 k-points): 32 s on 16 vCPUs (Intel Xeon).", "Together these used 27 vCPU-minutes."]}}